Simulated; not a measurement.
{"material": "amorphous Ga₄₄Zn₂₇Si₁₆Sn₁₃ oxide", "family": "amorphous oxide semiconductors", "design": {"base": "Ga", "second": "Sn", "second_percent": 13, "third": "Si", "third_percent": 16, "fourth": "Zn", "fourth_percent": 27}, "nominal_atomic_percent": {"Ga": 17.53, "O": 60.16, "Si": 6.37, "Sn": 5.18, "Zn": 10.76}, "method": "One cell of this glass, which learned potentials quenched from the melt and DFT then relaxed. One cell's values scatter about the glass's. Springs kept the hot anions from pairing. So fast a quench leaves more disorder than a real glass has, and the composition may really crystallise or unmix. VASP then calculated the cells in r²SCAN+rVV10 at one k-point, without spin. A cell counts as relaxed if no force is over 0.15 eV/Å. A learned potential proposes how the ions follow a strain or a field, and directions in which it slides are pinned. That can leave one cell's modulus a fifth too high. The moduli are Voigt's averages, an upper bound. Neighbours are counted within 1.32 times the cation's usual distance to its three nearest anions, and their means are over the cations. The mean bond length averages each kind of bond's median. The formation energy is from the elements' crystals and molecules, whose runs had their own cutoff and k-meshes, with no correction. The electrons' responses are plain r²SCAN's. The spectrum is of independent electrons on a finer mesh, with the empty bands raised by HSE06's shift. Tauc's line is fitted where α is 30,000 to 200,000 per cm, and no gap is given where it ends well below the cells' lowest transitions. The index is at 633 nm, from ε∞ in a finite field, with that spectrum's dispersion.", "check_against_measurements": {"summary": "Against measurements on dense films and bulk glasses of oxides and oxynitrides, this method's mean error, and its root-mean-square error in a change, were: density 1% low and 5% (45 cases); Young's modulus 18% low and 21% (29 cases); index 1% high and 3% (34 cases); dielectric constant κ 3% low and 37% (76 cases); Tauc gap 13% low and 23% (31 cases, and 1 with no value). Over amorphous materials of all sorts, they were 1% high and 2% for 50 bond lengths, and 1% high and 13% for 53 coordination numbers. No formation energy or thermal conductivity was compared.", "properties": {"density": {"bar": "met", "least_change_taken_as_resolved": "12%"}, "Young's modulus": {"bar": "missed, with an error in a change of 21% (23% among films), against a bar of 11% and 64% for predicting no change", "least_change_taken_as_resolved": "26%"}, "refractive index": {"bar": "missed, with an error in a change of 4.1% among films, against a bar of 3.5% and 19% for predicting no change", "least_change_taken_as_resolved": "7%"}, "dielectric constant κ": {"bar": "missed, with an error in a change of 37% (45% among films), against a bar of 15% and 90% for predicting no change", "least_change_taken_as_resolved": "57%"}, "mean bond length": {"bar": "missed, with an error in a change of 2.7% among films, against a bar of 2% and 22% for predicting no change", "least_change_taken_as_resolved": "4%"}, "mean coordination number": {"bar": "missed, with an error in a change of 13% (15% among films), against a bar of 10% and 69% for predicting no change", "least_change_taken_as_resolved": "17%"}}}, "atoms_in_the_cell": {"Ga": 18, "O": 62, "Si": 7, "Sn": 5, "Zn": 11}, "density_g_per_cm3": 4.996, "youngs_modulus_gpa": 93.405, "mean_coordination": 4.61, "mean_bond_length_angstrom": 1.903, "formation_energy_ev_per_atom": -2.06, "static_dielectric_constant": 10.627, "refractive_index": 1.869, "bulk_modulus_gpa": 96.677, "shear_modulus_gpa": 34.879, "electronic_dielectric_constant": 3.384, "hse06_gap_between_levels_at_gamma_ev": 3.1, "failures": [], "structure_from_the_learned_potential": {"cubic_cell_side_angstrom": 10.786, "positions_angstrom": {"Ga": [[4.073, 7.263, 9.684], [1.821, 4.007, 4.41], [1.475, 7.228, 3.572], [8.413, 6.354, 5.688], [7.309, 4.518, 1.769], [4.138, 1.419, 5.518], [2.331, 8.919, 8.27], [6.763, 5.326, 8.553], [4.499, 10.762, 8.073], [5.91, 7.762, 7.428], [0.811, 6.318, 6.926], [9.119, 0.584, 3.328], [7.178, 9.774, 9.293], [10.708, 5.057, 1.83], [6.196, 7.443, 4.134], [1.024, 1.141, 5.428], [3.949, 8.568, 1.894], [0.682, 1.916, 1.462]], "O": [[3.545, 4.228, 3.699], [4.662, 10.554, 6.255], [8.331, 4.657, 9.199], [8.042, 8.065, 4.668], [0.854, 1.037, 10.602], [8.871, 9.942, 2.147], [0.925, 5.865, 0.07], [2.734, 10.753, 8.787], [2.425, 3.131, 9.179], [7.117, 5.894, 0.521], [1.744, 0.984, 2.586], [6.988, 9.198, 7.574], [9.917, 6.805, 1.483], [5.842, 4.065, 2.738], [7.188, 8.618, 10.678], [6.915, 5.756, 4.497], [4.052, 2.15, 1.997], [0.473, 9.202, 8.19], [0.951, 5.485, 3.359], [2.561, 8.32, 10.126], [10.751, 8.353, 3.781], [1.702, 10.223, 5.972], [0.088, 5.156, 8.19], [9.024, 10.242, 9.422], [4.923, 7.549, 0.66], [0.079, 9.239, 0.024], [2.44, 2.28, 5.219], [9.855, 4.084, 0.151], [3.573, 10.347, 1.374], [7.49, 0.305, 4.442], [1.263, 3.657, 1.436], [0.106, 3.089, 4.216], [1.526, 4.81, 6.069], [2.466, 7.741, 4.958], [3.932, 4.604, 1.039], [4.845, 8.485, 3.436], [7.367, 6.38, 7.172], [3.918, 0.317, 3.923], [9.325, 4.681, 5.557], [4.332, 8.73, 8.305], [4.233, 1.965, 7.4], [5.841, 3.763, 8.667], [9.695, 1.554, 1.819], [0.268, 1.843, 7.147], [4.422, 4.93, 6.407], [5.747, 6.763, 9.011], [9.428, 7.576, 9.256], [8.299, 2.589, 4.27], [7.431, 3.14, 0.579], [7.648, 1.69, 6.747], [5.738, 2.396, 5.035], [5.958, 0.385, 9.185], [2.306, 7.797, 2.058], [5.186, 7.669, 5.766], [9.048, 4.537, 2.781], [7.075, 7.643, 2.315], [9.336, 10.068, 6.689], [10.454, 0.271, 4.528], [2.257, 7.235, 7.502], [3.419, 5.501, 9.286], [10.208, 7.254, 6.168], [8.646, 2.07, 9.265]], "Si": [[4.295, 3.727, 2.334], [9.416, 3.774, 4.207], [8.539, 3.328, 10.243], [3.335, 0.775, 2.508], [10.158, 9.016, 9.342], [6.588, 7.411, 0.749], [7.218, 1.744, 5.194]], "Sn": [[2.365, 4.459, 10.672], [0.007, 9.204, 5.701], [9.018, 8.092, 2.757], [9.935, 5.792, 9.794], [3.94, 3.859, 7.993]], "Zn": [[2.193, 10.341, 10.721], [6.654, 2.029, 8.42], [1.118, 7.734, 0.598], [9.672, 0.059, 0.506], [1.459, 1.483, 8.732], [3.799, 9.282, 5.001], [7.654, 9.723, 5.855], [9.319, 0.946, 7.679], [3.51, 6.583, 6.082], [0.011, 3.731, 6.859], [5.516, 4.42, 4.822]]}}, "structure_relaxed_by_dft": {"cubic_cell_side_angstrom": 10.768, "positions_angstrom": {"Ga": [[4.069, 7.24, 9.666], [1.833, 4.012, 4.408], [1.469, 7.225, 3.572], [8.425, 6.355, 5.677], [7.322, 4.503, 1.782], [4.124, 1.405, 5.499], [2.344, 8.896, 8.276], [6.745, 5.293, 8.523], [4.487, 10.761, 8.062], [5.906, 7.743, 7.428], [0.827, 6.312, 6.921], [9.067, 0.599, 3.302], [7.166, 9.763, 9.285], [10.701, 5.048, 1.831], [6.186, 7.437, 4.125], [1.002, 1.167, 5.364], [3.944, 8.567, 1.877], [0.672, 1.92, 1.465]], "O": [[3.553, 4.259, 3.698], [4.679, 10.522, 6.24], [8.317, 4.628, 9.187], [8.03, 8.07, 4.653], [0.815, 1.05, 10.574], [8.846, 9.936, 2.111], [0.923, 5.851, 0.065], [2.717, 10.735, 8.776], [2.407, 3.113, 9.175], [7.148, 5.882, 0.527], [1.725, 0.963, 2.589], [6.988, 9.182, 7.566], [9.907, 6.802, 1.473], [5.845, 4.05, 2.741], [7.192, 8.609, 10.673], [6.938, 5.744, 4.477], [4.019, 2.169, 1.992], [0.482, 9.164, 8.143], [0.94, 5.477, 3.377], [2.564, 8.305, 10.131], [10.723, 8.343, 3.76], [1.709, 10.235, 5.92], [0.086, 5.159, 8.193], [9.017, 10.23, 9.391], [4.919, 7.523, 0.66], [0.101, 9.239, 10.766], [2.447, 2.288, 5.181], [9.845, 4.067, 0.165], [3.563, 10.344, 1.352], [7.447, 0.299, 4.424], [1.282, 3.655, 1.451], [0.118, 3.062, 4.21], [1.557, 4.794, 6.087], [2.417, 7.734, 4.997], [3.932, 4.622, 1.035], [4.811, 8.463, 3.44], [7.37, 6.365, 7.16], [3.918, 0.31, 3.903], [9.328, 4.658, 5.568], [4.343, 8.718, 8.304], [4.186, 1.945, 7.384], [5.807, 3.735, 8.662], [9.657, 1.587, 1.809], [0.262, 1.843, 7.116], [4.446, 4.919, 6.411], [5.76, 6.741, 9.023], [9.409, 7.566, 9.238], [8.288, 2.576, 4.271], [7.411, 3.118, 0.588], [7.623, 1.68, 6.738], [5.715, 2.402, 5.026], [5.942, 0.389, 9.19], [2.306, 7.773, 2.055], [5.179, 7.641, 5.76], [9.048, 4.528, 2.79], [7.05, 7.634, 2.313], [9.324, 10.041, 6.682], [10.405, 0.263, 4.501], [2.287, 7.201, 7.525], [3.42, 5.477, 9.267], [10.201, 7.238, 6.141], [8.641, 2.051, 9.258]], "Si": [[4.295, 3.742, 2.334], [9.411, 3.757, 4.213], [8.529, 3.307, 10.242], [3.325, 0.779, 2.494], [10.146, 9.005, 9.304], [6.581, 7.391, 0.738], [7.189, 1.738, 5.183]], "Sn": [[2.364, 4.451, 10.654], [0.017, 9.2, 5.682], [8.994, 8.092, 2.736], [9.9, 5.782, 9.79], [3.91, 3.841, 7.972]], "Zn": [[2.156, 10.329, 10.706], [6.652, 2.023, 8.432], [1.099, 7.721, 0.605], [9.654, 0.085, 0.481], [1.44, 1.472, 8.697], [3.768, 9.269, 5.001], [7.633, 9.717, 5.851], [9.305, 0.944, 7.66], [3.514, 6.562, 6.076], [0.011, 3.732, 6.877], [5.528, 4.426, 4.826]]}}, "run_times": ["melt and quench on the learned potential PET-MAD-S 1.6 (with VASP's single points, to correct its pressure), 6 runs (100 to 103 atoms): 2,108 to 3,982 s each on 16 vCPUs (AMD EPYC, Intel Xeon).", "r²SCAN+rVV10 relaxation in VASP, 6 runs (100 to 103 atoms): 628 to 2,764 s each on 16 vCPUs (AMD EPYC, Intel Xeon).", "r²SCAN response to a field in VASP, 4 runs (100 to 103 atoms): 1,580 to 3,477 s each on 16 vCPUs (AMD EPYC, Intel Xeon).", "r²SCAN+rVV10 force constants in VASP, 4 runs (100 to 103 atoms): 1,153 to 1,559 s each on 16 vCPUs (Intel Xeon).", "r²SCAN+rVV10 elastic constants in VASP, 6 runs (100 to 103 atoms): 2,111 to 3,110 s each on 16 vCPUs (AMD EPYC, Intel Xeon).", "HSE06 levels in VASP, 4 runs (100 to 103 atoms): 311 to 396 s each on 16 vCPUs (AMD EPYC, Intel Xeon).", "r²SCAN optical spectrum in VASP, 4 runs (100 to 103 atoms): 1,312 to 1,924 s each on 16 vCPUs (AMD EPYC, Intel Xeon).", "r²SCAN response to a field in VASP (again, by damped steps, as the Born charges had missed their sum rule) (103 atoms): 1,944 s on 16 vCPUs (Intel Xeon)."]}